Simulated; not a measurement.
{"formula": "SrIrTeO6", "space_group": "P312", "property": "piezoelectric response", "method": {"name": "r²SCAN, from the Berry phases and stresses of strained cells, the Born charges and the vibrations at Γ, at 0 K, with those charges from Berry phases, and with the electronic permittivity in HSE06, in its magnetic order and averaged over that order's domains", "program": "dft", "known_error": "In our tests of r²SCAN on three crystals like wurtzite, d₃₃ was 2 to 20% from the measured one, and a soft crystal's coefficients, or those whose electrons' and atoms' parts largely cancel, can be much further off; none of those tests was on a magnet."}, "notes": ["Perturbation theory here doesn't take r²SCAN with spin, so the electronic permittivity, on which k² and g rest in part, is HSE06's. In our tests HSE06's electronic permittivity was 5% below the measured one in MnO, and 7 to 25% below PBEsol+U's in four oxides.", "The coefficients are the independent ones of one structural domain, in Voigt's notation, with x along a and y in the plane of a and b. e is for a held strain, and d for a free crystal. Both change sign in the inverted crystal.", "The values leave out spin–orbit coupling.", "The remaining notes are on the crystal's structure and ground state.", "The magnetic orders were compared without spin–orbit coupling, which is strong on Ir, and can change which is lowest.", "r²SCAN can choose the wrong magnetic order, or give one to a crystal that really has none."], "caution": "The crystal's structure or ground state is in some doubt; see the notes after the results.", "values": {"largest_longitudinal_e_C_per_m2": 0.1, "largest_longitudinal_d_pC_per_N": 1.3, "largest_shear_d_pC_per_N": 3.0, "size_of_hydrostatic_d_pC_per_N": 0.0, "largest_longitudinal_g_mV_m_per_N": 13.6, "largest_thickness_coupling_k2_percent": 0.1, "largest_shear_thickness_coupling_k2_percent": 0.3, "largest_clamped_film_e31f_C_per_m2": 0.18, "largest_harvesting_figure_GPa": 0.32, "e_C_per_m2": {"e14": -0.04, "e22": -0.1}, "d_pC_per_N": {"d14": -2.1, "d22": -1.3}, "elastic_constants_GPa": {"C11": 225, "C12": 121, "C13": 57.8, "C33": 105, "C44": 38.6, "C15": -15.5}}, "structure": {"cell": {"a": 5.256, "c": 5.368}, "sites": [["Sr", "1a", 0, 0, 0], ["Ir", "1d", "1/3", "2/3", 0.5], ["Te", "1f", "2/3", "1/3", 0.5], ["O", "6l", 0.3753, 0.0071, 0.7008]], "relaxed_in": "r²SCAN", "starting_structure": "a calculated one, made by putting other elements into a structure from the Materials Project or the Crystallography Open Database and relaxing it with the learned potential PET-OMat"}, "ground_state": {"method": "r²SCAN", "program": "dft", "energy_above_hull_meV_per_atom": 28, "magnetic_order": "antiferromagnetic", "kind_of_order_is_decided_in_this_method": false}, "notes_on_the_results": {"notes": ["The longitudinal e is largest in size along the lattice's [1 −1 0], at −0.10 C/m². Of that, +0.14 comes from the electrons with the atoms held, and −0.24 from the atoms' shifts, to which the vibration at 477 cm⁻¹ (89% O, by kinetic energy) gives −0.22.", "A plate's most nearly longitudinal thickness vibration has a coupling k² of up to 0.1%, with the plate's normal along the lattice's [1 −1 0]. Along it, the static permittivity with the cell held is 10.9, and the stiffness against stretching is 225 GPa. A shear thickness vibration's k² is up to 0.3%, with the normal along (x, y, z) = (−0.90, 0.00, 0.43). Its motion is along (x, y, z) = (0.00, 1.00, 0.00), with an e of 0.10 C/m² in size and a stiffness at zero field of 37.4 GPa. The static permittivity along that normal is 10.1.", "In a film that its substrate holds in the plane, the transverse coefficient e₃₁,f, which is the charge on its faces for a stretch in the plane, is up to 0.18 C/m² in size, with the film's normal along the lattice's [1 −1 0]. With that normal, e₃₁,f is +0.18 C/m² for a stretch along (x, y, z) = (0.48, 0.83, −0.30), against +0.01 for one across that. Of the +0.18, −0.35 comes from the electrons with the atoms held, and +0.53 from the atoms' shifts, to which the vibration at 477 cm⁻¹ (89% O, by kinetic energy) gives +0.47. The harvesting figure e₃₁,f²/ε is up to 0.32 GPa, with the normal along the lattice's [1 −1 0], where the film's relative permittivity is 10.9.", "In size, the largest longitudinal d is 1.3 pC/N, along the lattice's [1 −1 0]. The largest voltage coefficient g of a plate with electrodes on its faces, which is d over the free crystal's permittivity, both along its normal, is 13.6 mV m/N, along the lattice's [1 −1 0]. The largest shear coefficient of any cut is 3.0 pC/N in size, with the field along (x, y, z) = (−0.95, 0.00, 0.33), and the shear in a plane that contains the field. The crystal isn't polar, so an equal pressure on all sides gives no polarisation.", "For comparison, the crystal was relaxed again and calculated wholly in PBEsol, with a U of 2.5 eV on Ir. Its volume there is 0.7% smaller. Its gap on the k-mesh is then 0.66 eV. That gives a largest longitudinal e of 0.39 C/m² and d of 3.1 pC/N. That relaxation, and any run in PBEsol with phonons or Berry phases, count in this record's times, but not in its values.", "The remaining notes are on the crystal's structure and ground state.", "The magnetic order is undecided, since the lowest states are too close to rank with confidence.", "A distortion to a lower symmetry strains the crystal by up to 1.5% and shifts atoms by up to 0.05 Å, which is averaged out in the structure that is given.", "Without a U, the gap in r²SCAN of a compound with moments on an open d shell can be several times too narrow."]}, "run_times": {"this_property": ["r²SCAN finite-difference Γ-point phonons with their ground state (18 atoms, 147 k-points, spin-polarised): 8.9 min on 16 vCPUs (AMD EPYC).", "r²SCAN single point with Berry-phase polarisation, 37 runs (18 atoms, spin-polarised): from 16 s (196 k-points) to 51 s (405 k-points) on 16 vCPUs (AMD EPYC), summing to 25 min.", "HSE06 single point (18 atoms, 30 k-points, spin-polarised): 49 s on 16 vCPUs (AMD EPYC).", "HSE06 DFPT permittivity and Born charges with their ground state (18 atoms, 30 k-points, further k-points of its own for the field's response, spin-polarised): 4.1 min on 32 vCPUs (AMD EPYC).", "PBEsol+U single point, 4 runs (18 atoms, spin-polarised): from 12 s to 21 s (both of those: 24 k-points, light settings) on 4 vCPUs, summing to 71 s.", "PBEsol+U single point (18 atoms, 192 k-points, spin-polarised): 28 s on 16 vCPUs (AMD EPYC).", "PBEsol+U search for the lowest filling of the orbitals, 2 runs (18 atoms, 12 k-points, spin-polarised, light settings): 8 to 37 s each on 4 vCPUs.", "PBEsol+U relaxation, 2 runs (18 atoms, spin-polarised): 21 s (168 k-points, 2 steps) and 25 s (75 k-points, 10 steps) on 16 vCPUs (AMD EPYC).", "PBEsol+U single point with band energies, 2 runs (18 atoms, 168 k-points, spin-polarised): 19 s (bands at 10 k-points) and 44 s (bands at 150 k-points) on 16 vCPUs (AMD EPYC).", "PBEsol+U DFPT Γ-point phonons, permittivity and Born charges with their ground state (18 atoms, 168 k-points, further k-points of its own for the field's response, spin-polarised): 4.0 min on 16 vCPUs (AMD EPYC).", "PBEsol+U single point with Berry-phase polarisation, 9 runs (18 atoms, 405 k-points, spin-polarised): 26 to 55 s each on 16 vCPUs (AMD EPYC), summing to 5.7 min.", "Together these used 15 vCPU-hours."]}}